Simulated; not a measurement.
{"formula": "Y11Si10", "space_group": "I4/mmm", "property": "electric field gradients and quadrupole couplings", "method": {"name": "r²SCAN", "program": "dft", "known_error": "In our tests on 74 crystals, none a known magnet or with a U, 83 quadrupole couplings lay typically 10% from the measured ones, but small ones can be far off, and in four salts with nearly degenerate d orbitals Fe's Mössbauer splittings were mostly 1.6 to 3 times too large."}, "notes": ["The gradients are for atoms at rest. Vzz is the tensor's principal value of largest size. A site's number counts its element's sites in the structure's order.", "The gradients are those of the magnetic state, whose order, uneven filling of the orbitals or slight distortion can give a site a gradient or an asymmetry that the structure's symmetry forbids. Where it makes a site's atoms differ, the largest is given."], "caution": "Some of these results are doubtful; see the notes after them.", "structure": {"cell": {"a": 10.708, "c": 16.614}, "sites": [["Y", "4e", 0, 0, 0.3406], ["Y", "8h", 0.1846, 0.1846, 0], ["Y", "16n", 0, 0.2535, 0.1902], ["Y", "16n", 0, 0.315, 0.3967], ["Si", "4d", 0, 0.5, 0.25], ["Si", "4e", 0, 0, 0.109], ["Si", "8h", 0.387, 0.387, 0], ["Si", "8i", 0.3792, 0, 0], ["Si", "16m", 0.211, 0.211, 0.3131]], "relaxed_in": "r²SCAN", "starting_structure": "a guess, made by putting other elements into another crystal's structure, and relaxing or resizing it with learned potentials"}, "values": {"sites": {"Y1": {"Vzz_1e21_V_per_m2": 2.91, "asymmetry": 0.0}, "Y2": {"Vzz_1e21_V_per_m2": -6.95, "asymmetry": 0.88}, "Y3": {"Vzz_1e21_V_per_m2": -4.34, "asymmetry": 0.55}, "Y4": {"Vzz_1e21_V_per_m2": 4.57, "asymmetry": 0.99}, "Si1": {"Vzz_1e21_V_per_m2": 1.49, "asymmetry": 0.0, "Vzz_axis": "along c"}, "Si2": {"Vzz_1e21_V_per_m2": 3.21, "asymmetry": 0.0, "Vzz_axis": "along c"}, "Si3": {"Vzz_1e21_V_per_m2": 1.14, "asymmetry": 0.66, "Vzz_axis": "at right angles to c"}, "Si4": {"Vzz_1e21_V_per_m2": 3.7, "asymmetry": 0.94, "Vzz_axis": "at right angles to c (towards a neighbouring Si)"}, "Si5": {"Vzz_1e21_V_per_m2": -3.34, "asymmetry": 0.38, "Vzz_axis": "at right angles to c"}}}, "ground_state": {"method": "r²SCAN", "program": "dft", "energy_above_hull_meV_per_atom": 43, "magnetic_order": "ferromagnetic", "kind_of_order_is_decided_in_this_method": false}, "notes_on_the_results": {"notes": ["By Löwdin's projections, Si2's p orbital along the axis of Vzz holds 1.02 electrons, and the two across it 1.16 each on average; Si4's p orbital along the axis of Vzz holds 0.91 electrons, and the two across it 1.15 each on average; Si5's p orbital along the axis of Vzz holds 1.17 electrons, and the two across it 1.02 each on average. These counts move charge from anions to cations, so they compare only between sites with like neighbours, and to about 0.03 electron. In our tests such counts followed large changes of a gradient, but not always those of about 10%.", "At Y1, Y2, Y3 and Y4, a coarser mesh of k-points may change the gradient by up to a quarter, or by 0.04 × 10²¹ V/m² where it is small.", "Where the asymmetry is near 1, Vzz's sign and axis say little.", "The remaining notes are on the crystal's structure and ground state.", "The magnetic order is undecided, since no order with opposed spins was tried. DFT often gives a metal weak moments that the real one lacks, so this one's may not be real."]}, "run_times": {"this_property": ["r²SCAN single point with electric field gradients, 2 runs (42 atoms, spin-polarised): 59 s (75 k-points) and 74 s (5×5×5 k-mesh) on 16 vCPUs (AMD EPYC).", "r²SCAN single point (42 atoms, 5×5×5 k-mesh, spin-polarised): 1.8 min on 16 vCPUs (AMD EPYC).", "Together these used 65 vCPU-minutes."]}}